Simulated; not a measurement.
{"formula": "La4C2Se", "space_group": "R-3m", "property": "Bader charges", "method": {"name": "r²SCAN+rVV10, with Bader's analysis of the density", "program": "our DFT code", "known_error": "In our tests on over 100 crystals, our DFT code's and VASP's mean charges of an element differed by 0.01 e in the median, and by about 0.3 e at most, in perchlorates, where our DFT code's match a calculation with all the electrons."}, "notes": ["Sites are numbered by element in the order of the structure's list, and are given only where an element's atoms differ by 0.05 e or more.", "A Bader charge is not an oxidation state: in a salt it's usually smaller, and in an alloy it also counts how the atoms share the space.", "Our own script averages the atoms' charges, and gives any maximum of the density on a bond between two like atoms of a non-metal or metalloid to those atoms.", "Electrons between the atoms, as in an electride, count as an atom's unless the density has a maximum there."], "structure": {"cell": {"a": 3.904, "c": 42.129}, "sites": [["La", "6c", 0, 0, 0.1173], ["La", "6c", 0, 0, 0.2848], ["C", "6c", 0, 0, 0.4199], ["Se", "3a", 0, 0, 0]], "relaxed_in": "r²SCAN+rVV10", "starting_structure": "a calculated one from the Alexandria database"}, "values": {"mean_charges_e": {"La": 1.35, "C": -2.03, "Se": -1.35}, "charges_of_unlike_sites_e": {"La1": 1.1, "La2": 1.6}, "mean_basin_volumes_Å3": {"La": 28.5, "C": 20.6, "Se": 30.2}}, "ground_state": {"method": "r²SCAN+rVV10", "program": "our DFT code", "energy_above_hull_meV_per_atom": 42, "magnetic_order": "none"}, "run_times": {"this_property": ["Our DFT code, r²SCAN+rVV10 single point with Bader charges (7 atoms, 675 k-points): 22 s on 4 vCPUs (AMD EPYC)."]}}